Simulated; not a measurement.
{"material": "amorphous Ti₀.₇Al₀.₃O₁.₃₅N₀.₃₄ on GaN", "family": "amorphous insulators on GaN and silicon carbide", "design": {"channel": "GaN", "host": "Ti", "guest": "Al", "share": 0.3, "nitrogen": 0.2}, "what": "one cell of amorphous Ti₀.₇Al₀.₃O₁.₃₅N₀.₃₄", "formula": "Al12Ti29N14O55", "method": "Quenched from the melt with the learned potential PET-MAD, which also gave the vibrations, and relaxed with its cell in r²SCAN (our DFT code). The gap with vibrations is from one snapshot, so its difference from the gap at rest is noisy. A gap is at Γ. It passes over one filled level for every 20 anions, and up to as many empty ones that are spread over fewer than ten atoms. The number of empty levels that are passed over is 1 in r²SCAN, 1 in HSE06, and in dielectric-dependent PBE0 1 at rest and 0 in the snapshot. So those four gaps may not all end on the same level. With no empty level passed over in each, and the same filled ones, the gaps would be 2.56, 3.56, 4.04 and 3.87 eV. Our DFT code is version 0.2.0, and VASP is version 6.6.1, in our patched build r10. PET-MAD gives forces in two ways, as the gradient of its energy and by a quicker direct prediction, which needn't agree with it. This cell was quenched with the gradient, and the glasses in the method's own check against measurements with the direct forces. The optical permittivity is from r²SCAN in VASP.", "check_against_measurements": {"summary": "Barriers for holes were compared with 18 photoemission values from three groups, mostly of simple oxides on GaN. A change of insulator within one group's values was 0.63 eV off, against 1.03 eV for predicting no change, but among the metal oxides alone it was hardly better than predicting no change. Barriers for electrons failed the same check (1.6 eV off, no better than no change), and oxynitrides, the interface's own dipole and the other properties are unchecked.", "properties": {"barrier for holes": {"bar": "missed, with an error in a change of 0.63 eV, where 0.5 was allowed and predicting no change gives 1.03", "least_change_taken_as_resolved": "0.65 eV"}}, "failed": {"barrier for electrons": "an error in a change of 1.63 eV, against a bar of 0.50 and 1.60 for predicting no change"}}, "known_limit": "Against 12 measured cases on GaN and SiC, ten of this method's conduction edges were within about 0.8 eV, as often high as low. MgO's was about 3 eV too low, and that of an oxide of Al and Ti 1.5 eV too high. So a change in the barrier for electrons between insulators was no better than predicting none.", "caveats": ["By our own rule, a cell is partly crystallised if its cations' strongest Bragg peak is over half a perfect crystal's. Glassy ones have 0.15 to 0.4 of it, and some lie between.", "The hybrid's gaps of these glasses can miss those of real films by about 2 eV either way. Silica's is 9.9 eV against a measured 8.9 (Afanas'ev and Stesmans, 2000), and MgO's barriers on GaN are 2.3 eV for holes and 0.1 for electrons, against a measured 1.2 and 2.8 (Supardan and colleagues, 2019)."], "quench_ps": 14.1, "partly_crystallised": false, "density_g_cm3": 3.272, "optical_permittivity_zz": 4.621, "gap_ev": {"r2scan": 2.668, "hse06": 3.709, "dielectric_dependent_pbe0": 4.178, "dielectric_dependent_pbe0_with_vibrations": 3.874}, "cations": {"Al": {"anions_around": 4.333, "median_bond_angstrom": 1.825}, "Ti": {"anions_around": 5.103, "median_bond_angstrom": 1.938}}, "largest_force_left_ev_angstrom": 0.057, "structure_from_learned_potential": {"lattice_angstrom": [[11.217, 0.0, 0.0], [0.0, 11.217, 0.0], [0.0, 0.0, 11.217]], "sites_fractional": [["Al", 0.3611, 0.3207, 0.9472], ["O", 0.0928, 0.4713, 0.2747], ["O", 0.5178, 0.2917, 0.9797], ["Al", 0.6994, 0.622, 0.8538], ["O", 0.0914, 0.2394, 0.9969], ["N", 0.6413, 0.4375, 0.2023], ["O", 0.5673, 0.3348, 0.7079], ["Ti", 0.2528, 0.418, 0.2197], ["O", 0.4917, 0.931, 0.6742], ["O", 0.705, 0.2181, 0.8191], ["O", 0.0837, 0.9848, 0.4237], ["O", 0.8822, 0.8251, 0.4002], ["O", 0.253, 0.3888, 0.5756], ["N", 0.9547, 0.0159, 0.1666], ["Ti", 0.9296, 0.0453, 0.6863], ["Al", 0.6391, 0.9753, 0.0371], ["Ti", 0.9382, 0.8898, 0.0359], ["O", 0.0228, 0.8167, 0.9081], ["Al", 0.662, 0.0862, 0.3993], ["Ti", 0.0379, 0.6156, 0.1732], ["O", 0.0957, 0.0793, 0.6636], ["Al", 0.3506, 0.8694, 0.7179], ["Ti", 0.8213, 0.138, 0.2014], ["O", 0.7062, 0.6298, 0.0271], ["Ti", 0.9066, 0.5642, 0.6768], ["O", 0.464, 0.511, 0.6267], ["O", 0.7231, 0.1204, 0.058], ["O", 0.7622, 0.9961, 0.7403], ["O", 0.5787, 0.5161, 0.86], ["Ti", 0.6345, 0.703, 0.1613], ["Ti", 0.175, 0.2498, 0.5803], ["O", 0.7523, 0.3932, 0.9604], ["O", 0.2665, 0.161, 0.461], ["O", 0.6819, 0.6927, 0.3214], ["Ti", 0.7735, 0.087, 0.8825], ["Ti", 0.4231, 0.5836, 0.8207], ["N", 0.0636, 0.6087, 0.7391], ["Ti", 0.95, 0.9639, 0.3328], ["O", 0.5821, 0.0095, 0.8912], ["N", 0.3495, 0.431, 0.8214], ["N", 0.6104, 0.8569, 0.1415], ["Ti", 0.3856, 0.3712, 0.6725], ["Al", 0.4292, 0.0516, 0.9355], ["O", 0.1779, 0.8486, 0.7409], ["O", 0.9337, 0.1017, 0.8485], ["Al", 0.5123, 0.5139, 0.2836], ["Ti", 0.6184, 0.4695, 0.5918], ["Ti", 0.484, 0.9411, 0.237], ["Ti", 0.1386, 0.1664, 0.8666], ["O", 0.2214, 0.0512, 0.1856], ["Ti", 0.0911, 0.1398, 0.1313], ["N", 0.8278, 0.0665, 0.3609], ["O", 0.9346, 0.7576, 0.1147], ["Ti", 0.7609, 0.4822, 0.0892], ["Ti", 0.8896, 0.3135, 0.536], ["Al", 0.2329, 0.5415, 0.0087], ["O", 0.2328, 0.8051, 0.0457], ["Ti", 0.1265, 0.9346, 0.5723], ["O", 0.1171, 0.0179, 0.9748], ["N", 0.2779, 0.3963, 0.0601], ["O", 0.6214, 0.9341, 0.3643], ["O", 0.3728, 0.4599, 0.3152], ["O", 0.3757, 0.8324, 0.2265], ["N", 0.0453, 0.2812, 0.4762], ["O", 0.7901, 0.9282, 0.9774], ["O", 0.8462, 0.1657, 0.6061], ["N", 0.6574, 0.2028, 0.2779], ["O", 0.8596, 0.3738, 0.3686], ["N", 0.7085, 0.3299, 0.5283], ["O", 0.9617, 0.906, 0.622], ["O", 0.3427, 0.9376, 0.8661], ["O", 0.3701, 0.1968, 0.6507], ["Ti", 0.2944, 0.1471, 0.292], ["N", 0.3478, 0.6998, 0.722], ["O", 0.6216, 0.754, 0.8165], ["Ti", 0.6707, 0.2092, 0.6391], ["Ti", 0.5425, 0.2151, 0.1396], ["O", 0.9176, 0.6176, 0.5273], ["O", 0.9032, 0.5222, 0.1559], ["O", 0.7225, 0.5569, 0.6783], ["O", 0.2971, 0.9533, 0.5839], ["O", 0.2291, 0.6001, 0.1627], ["O", 0.5933, 0.489, 0.4216], ["O", 0.3183, 0.17, 0.9109], ["O", 0.4236, 0.0469, 0.3612], ["O", 0.4831, 0.6365, 0.1832], ["O", 0.4065, 0.2492, 0.2172], ["O", 0.9385, 0.2472, 0.1861], ["Al", 0.6244, 0.3553, 0.8722], ["Ti", 0.406, 0.0801, 0.5409], ["O", 0.0528, 0.7011, 0.3037], ["N", 0.163, 0.2546, 0.2507], ["Ti", 0.0235, 0.3323, 0.3134], ["N", 0.4885, 0.0576, 0.099], ["Ti", 0.6344, 0.8798, 0.7206], ["O", 0.129, 0.7611, 0.5283], ["Ti", 0.7159, 0.8121, 0.4223], ["Al", 0.3405, 0.7117, 0.1275], ["Ti", 0.1862, 0.8818, 0.922], ["Al", 0.0039, 0.6614, 0.8823], ["N", 0.582, 0.1149, 0.5406], ["O", 0.9179, 0.4036, 0.6635], ["O", 0.6848, 0.8075, 0.5779], ["O", 0.0829, 0.587, 0.9936], ["Al", 0.9988, 0.7195, 0.4458], ["O", 0.3604, 0.6312, 0.9716], ["O", 0.1432, 0.2729, 0.7522], ["Ti", 0.1855, 0.6933, 0.673], ["Ti", 0.6965, 0.3633, 0.3487], ["O", 0.8567, 0.6294, 0.8397]]}, "structure_after_r2scan": {"lattice_angstrom": [[11.238, 0.316, -0.328], [0.316, 11.667, 0.062], [-0.328, 0.062, 10.81]], "sites_fractional": [["Al", 0.3613, 0.3228, 0.9381], ["O", 0.1275, 0.4493, 0.2567], ["O", 0.5194, 0.2925, 0.9856], ["Al", 0.6973, 0.624, 0.8501], ["O", 0.089, 0.231, 0.9727], ["N", 0.6483, 0.4584, 0.2017], ["O", 0.5803, 0.345, 0.7074], ["Ti", 0.2726, 0.3683, 0.2115], ["O", 0.4843, 0.937, 0.6615], ["O", 0.6965, 0.2117, 0.8322], ["O", 0.0895, 0.0143, 0.4354], ["O", 0.8922, 0.8421, 0.3745], ["O", 0.2651, 0.3901, 0.5441], ["N", 0.951, 0.0156, 0.1684], ["Ti", 0.9181, 0.046, 0.7083], ["Al", 0.6316, 0.9551, 0.0452], ["Ti", 0.9328, 0.8777, 0.0543], ["O", 0.0287, 0.8192, 0.9253], ["Al", 0.665, 0.0864, 0.397], ["Ti", 0.047, 0.5987, 0.1894], ["O", 0.0848, 0.0611, 0.7174], ["Al", 0.3523, 0.8695, 0.7112], ["Ti", 0.8168, 0.146, 0.1997], ["O", 0.7152, 0.6262, 0.0312], ["Ti", 0.8978, 0.5883, 0.6701], ["O", 0.4634, 0.5124, 0.6183], ["O", 0.7052, 0.1012, 0.0695], ["O", 0.7532, 0.9982, 0.7389], ["O", 0.576, 0.5234, 0.8616], ["Ti", 0.6248, 0.6896, 0.1618], ["Ti", 0.1858, 0.2652, 0.5547], ["O", 0.7542, 0.3932, 0.9629], ["O", 0.2741, 0.1584, 0.4593], ["O", 0.6866, 0.6986, 0.3253], ["Ti", 0.7529, 0.0739, 0.8953], ["Ti", 0.4167, 0.5757, 0.8036], ["N", 0.0562, 0.6283, 0.7295], ["Ti", 0.9534, 0.9844, 0.3447], ["O", 0.5773, 0.0004, 0.8896], ["N", 0.3578, 0.4196, 0.8023], ["N", 0.5859, 0.8354, 0.1335], ["Ti", 0.3994, 0.3699, 0.6542], ["Al", 0.4266, 0.0434, 0.9333], ["O", 0.1738, 0.8465, 0.7467], ["O", 0.9106, 0.0714, 0.8844], ["Al", 0.5074, 0.5124, 0.2764], ["Ti", 0.6208, 0.4743, 0.5909], ["Ti", 0.4911, 0.929, 0.2531], ["Ti", 0.1592, 0.1616, 0.8512], ["O", 0.2073, 0.0313, 0.1919], ["Ti", 0.0816, 0.1309, 0.1142], ["N", 0.8304, 0.0888, 0.3662], ["O", 0.9503, 0.7471, 0.1349], ["Ti", 0.7712, 0.4803, 0.0949], ["Ti", 0.8951, 0.317, 0.5289], ["Al", 0.2319, 0.5528, 0.0236], ["O", 0.2657, 0.8189, 0.0549], ["Ti", 0.1194, 0.9487, 0.5877], ["O", 0.1383, 0.0253, 0.9683], ["N", 0.2794, 0.4029, 0.05], ["O", 0.6464, 0.9373, 0.3554], ["O", 0.3884, 0.4345, 0.3029], ["O", 0.3844, 0.8296, 0.282], ["N", 0.0435, 0.2919, 0.4542], ["O", 0.7791, 0.9088, 0.9959], ["O", 0.86, 0.1845, 0.6324], ["N", 0.6447, 0.2094, 0.2745], ["O", 0.8501, 0.3566, 0.3506], ["N", 0.7117, 0.334, 0.5288], ["O", 0.9471, 0.932, 0.6049], ["O", 0.3424, 0.9382, 0.8602], ["O", 0.3962, 0.2004, 0.6505], ["Ti", 0.2858, 0.1254, 0.2891], ["N", 0.3495, 0.7063, 0.7009], ["O", 0.6246, 0.7613, 0.8164], ["Ti", 0.6811, 0.2147, 0.6437], ["Ti", 0.5321, 0.1944, 0.1363], ["O", 0.8724, 0.6821, 0.531], ["O", 0.9227, 0.4915, 0.1718], ["O", 0.7179, 0.5651, 0.6832], ["O", 0.2832, 0.9705, 0.5949], ["O", 0.224, 0.6265, 0.1714], ["O", 0.5947, 0.4979, 0.4199], ["O", 0.3287, 0.1725, 0.9084], ["O", 0.4354, 0.0441, 0.3676], ["O", 0.4695, 0.6375, 0.1867], ["O", 0.3855, 0.2273, 0.2042], ["O", 0.9322, 0.2404, 0.1609], ["Al", 0.6217, 0.358, 0.8784], ["Ti", 0.4207, 0.0785, 0.551], ["O", 0.0404, 0.6421, 0.343], ["N", 0.1532, 0.2356, 0.2345], ["Ti", 0.0186, 0.3404, 0.282], ["N", 0.4852, 0.0416, 0.1039], ["Ti", 0.6324, 0.8859, 0.723], ["O", 0.1197, 0.7853, 0.5244], ["Ti", 0.7381, 0.8034, 0.4307], ["Al", 0.3322, 0.7291, 0.1747], ["Ti", 0.1922, 0.8852, 0.9258], ["Al", 0.0053, 0.6706, 0.8849], ["N", 0.5956, 0.1187, 0.544], ["O", 0.9232, 0.4399, 0.6208], ["O", 0.6804, 0.8203, 0.5798], ["O", 0.0769, 0.5828, 0.999], ["Al", 0.9895, 0.7338, 0.4508], ["O", 0.3353, 0.617, 0.9363], ["O", 0.154, 0.2617, 0.7213], ["Ti", 0.1832, 0.7055, 0.6688], ["Ti", 0.6891, 0.3612, 0.3474], ["O", 0.857, 0.6393, 0.8398]]}, "run_times": ["r²SCAN and HSE06 on the channel's crystal in our DFT code (4 atoms): 11 s on 16 vCPUs (Intel Xeon).", "melt and quench of the insulator on the channel with PET-MAD, 10 runs (294 atoms): 1,050 to 2,943 s each on 16 vCPUs (AMD EPYC).", "r²SCAN relaxation of the stack in our DFT code, 10 runs (384 atoms): 366 to 888 s each on 16 vCPUs (AMD EPYC, Intel Xeon).", "melt, quench and vibrations of the glass with PET-MAD, on its energy's gradient, 6 runs (110 atoms): 2,274 to 2,552 s each on 4 vCPUs (Intel Xeon).", "r²SCAN relaxation of the glass in our DFT code, 6 runs (110 atoms): 135 to 462 s each on 16 vCPUs (AMD EPYC, Intel Xeon).", "levels of the glass in our DFT code, once with HSE06 and twice with dielectric-dependent PBE0, 6 runs (110 atoms): 293 to 779 s each on 16 vCPUs (AMD EPYC, Intel Xeon)."]}